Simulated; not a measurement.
{"formula": "Tl2WOCl5", "space_group": "I4mm", "property": "effective masses", "method": {"name": "r²SCAN+U+rVV10 without spin–orbit coupling or phonons, as the bare bands' conductivity masses, averaged over each edge's carriers at 300 K", "program": "The DFT code and BoltzTraP2 26.3.1"}, "notes": ["A carrier's mass is the harmonic mean over directions.", "The distance to the next band is the least at one k-point, among the states within 0.1 eV of the edge.", "The masses are averaged over magnetic domains.", "Spin–orbit coupling on its heavy atoms can change the masses markedly.", "The moments are held in their order, which a real crystal may have lost at 300 K. Another order, even of nearly the same energy, can halve or double a heavy mass.", "These masses can depend strongly on the U, and with the same U two codes differed by a quarter in one of our tests. Real carriers in such a crystal may hop as small polarons, which are left out.", "The remaining notes are on the crystal's structure and ground state.", "The magnetic orders were compared without spin–orbit coupling, which is strong on W, and can change which is lowest.", "r²SCAN+U+rVV10 can choose the wrong magnetic order, or give one to a crystal that really has none.", "A U can give moments to a compound with one d electron that really has none, as it does the metal SrVO₃, and VO₂, whose ions really pair."], "caution": "Some of these results are doubtful; see the notes after them.", "values": {"electron_mass_mₑ": 3.3, "electron_masses_by_direction_mₑ": {"in the ab plane": 4.0, "along c": 2.4}, "electron_density_of_states_mass_mₑ": 3.9, "effective_density_of_conduction_states_at_300_K_per_cm3": 1.9e+20, "distance_to_the_next_conduction_band_of_its_spin_eV": 0.0, "hole_mass_mₑ": 2.2, "hole_masses_by_direction_mₑ": {"in the ab plane": 3.2, "along c": 1.4}, "hole_density_of_states_mass_mₑ": 2.3, "effective_density_of_valence_states_at_300_K_per_cm3": 8.7e+19, "distance_to_the_next_valence_band_of_its_spin_eV": 0.66}, "structure": {"cell": {"a": 6.907, "c": 9.437}, "sites": [["Tl", "4b", 0, 0.5, 0], ["W", "2a", 0, 0, 0.2301], ["O", "2a", 0, 0, 0.0493], ["Cl", "2a", 0, 0, 0.4977], ["Cl", "8c", 0.2447, 0.2447, 0.2551]], "relaxed_in": "r²SCAN+U+rVV10 (U = 3 eV on W)", "starting_structure": "a calculated one from the Alexandria database"}, "ground_state": {"method": "r²SCAN+U+rVV10", "program": "dft", "energy_above_hull_meV_per_atom": 14, "magnetic_order": "antiferromagnetic"}, "notes_on_the_results": {"notes": ["The magnetic cell is twice as large as the crystal's primitive cell. That folds the bands, so the next band can be the same one, brought from another wavevector.", "The remaining notes are on the crystal's structure and ground state.", "The gap in r²SCAN+U+rVV10 may be too narrow, but a U on Mo or W can also open a gap in a crystal that is really a metal."], "on_the_method": {"known_error": "We have no test on magnets or on bands as narrow as its electrons', whose masses depend strongly on the functional and the U, and whose real carriers often hop as small polarons."}}, "run_times": {"this_property": ["r²SCAN+U+rVV10 single point with band energies, 5 runs (18 atoms, 96 k-points, spin-polarised): from 32 s (bands at 26 k-points) to 4.2 min (bands at 320 k-points) on 16 vCPUs, summing to 9.2 min.", "BoltzTraP2, band interpolation and Boltzmann transport (18 atoms, 10 bands, 303 irreducible k-points): 3 s on 4 vCPUs (AMD EPYC).", "Together these used 2.5 vCPU-hours."]}}